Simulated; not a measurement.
{"step": "RhO(cod)* → RhO* + cod*", "abbreviations": {"cod": "1,5-cyclooctadiene, C8H12"}, "face": "Rh(211)", "about": "Part of a network of reactions for the thermal atomic layer deposition of Rh on itself. The slab was cut from the crystal at rev-vdW-DF2's lattice (a = 3.811 Å), and is 8.4 Å thick, with its lowest 50% of atoms held. It has (111) terraces three atoms wide, between (100) steps. In rev-vdW-DF2's tests of this slab with Cl, CO and an adatom, a finer k-mesh than the energies' moved an energy of adsorption by up to 0.02 eV (1.3%), a wider cell (where the site was the same) by 0.006 eV (0.4%), and more held layers by 0.03 eV (1.7%), where the percentages are of those energies' mean size. The clean slab has no moment in rev-vdW-DF2, but r²SCAN+rVV10 has a magnetic state that is 2 meV an atom lower, which isn't used.", "method": "Plane-wave PAW DFT in our DFT code. rev-vdW-DF2 made the structures and vibrations, from starts that learned potentials proposed, and r²SCAN+rVV10, optB88-vdW and RPBE are single points on those structures. optB88-vdW is close kin to rev-vdW-DF2, so their agreement shows little, and RPBE has no dispersion, so it binds large fragments too weakly. A star marks what is adsorbed. Each fragment is alone in its cell on a clean face, where a film that grows is crowded and rough. Energies are electronic, with no zero-point energy unless they say so. The slab is Rh120, with its lowest 60 atoms held, in a cell of 1.78 nm² by 25 Å, with a dipole correction. Its k-mesh is 2×2 shifted for structures and 2×2 shifted for energies, which are extrapolated from a Gaussian smearing of 0.2 eV. Each energy had a search for lower electronic states. rev-vdW-DF2's also tested for a magnet, and the other methods have spin only where it found one. Wavenumbers are with the slab held still, so by the reduced mass the stretch of a bond to one of its atoms is too low, by up to about half where that atom is much the lighter. Reactants and products are each at their lowest found, and apart, from runs that aren't among those timed here. Atoms count as bonded within 1.22 times the sum of their covalent radii plus 0.1 Å, and hollows of different stacking aren't told apart.", "search": "The learned potential PET-MAD began 32 scans, and refined the lowest, which it also tried at 24 other places. Another learned potential climbed from 32 copies of the lowest tops. DFT tried 2 of the lowest paths, and a lower one may exist. Moves between sites and conformers are taken to be faster than the step. One calculator jumped between all these structures, which is the likely cause of any warning on its trajectory's energy.", "known_errors": ["Against 15 barriers of small molecules on Ru, Rh, Ir and NiAl, derived from measurements (three are those of functionals that match molecular beams, one of them RPBE), the mean absolute error was 0.41 eV (46% of the mean size) in rev-vdW-DF2, 0.50 (55%) in r²SCAN+rVV10, 0.35 (39%) in optB88-vdW and 0.16 (18%) in RPBE. On average rev-vdW-DF2 put the 7 from the gas 0.56 eV (77%) too low, the 5 splittings on the surface 0.29 eV (31%) too low and the 3 recombinations 0.28 eV (22%) too high. In rev-vdW-DF2, 29 differences between them of over 0.2 eV (0.87 on average) were 58% off, and 86% had the right sign. So rev-vdW-DF2 missed our pass mark (0.2 eV and 25%, with differences under 50% off and 85% right in sign). RPBE met it. Trends between faces are barely tested. No measured case had a halogen, a precursor or a large ligand, or was on Mo or a silicide.", "In all 26 whole reactions that were checked against tabulated enthalpies (of metal halides, carbonyls and RuO₄), all four methods put the way from the gaseous precursor to the film too far uphill, by a mean 1.6 to 1.9 eV a molecule (47% to 57% of the mean size). Their spread doesn't show this error, and how it's shared among the steps is unknown.", "A random 162 steps were searched again on PET-MAD alone, about three times as hard and from another seed. In rev-vdW-DF2 its top was over 0.1 eV lower (about 14% of a typical barrier) in 24, and that much higher in 11. Only 10 of the lower ones were converged saddles that lead to the products, and those were at most 0.5 eV lower.", "As a test of the program alone, VASP made r²SCAN+rVV10 single points on the same structures for 1099 steps of smaller fragments without spin. Its barriers differed from our DFT code's by a mean 0.004 eV (0.6% of their mean size), and by at most 0.03."], "outcome": "The top is a saddle that was converged on DFT's forces, with a negative curvature along its mode. DFT relaxations from its two sides gave the structures before and after it. Those could stop at 0.05 eV/Å, so either may be a shelf and no true minimum.", "top_above_the_reactants_eV": {"rev-vdW-DF2": 0.64, "r²SCAN+rVV10": 0.62, "optB88-vdW": 0.61, "RPBE": 0.62, "range": "0.03 eV, 5% of their mean size (0.03 eV without RPBE)"}, "reaction_energy_eV": {"rev-vdW-DF2": -0.38, "r²SCAN+rVV10": -0.44, "optB88-vdW": -0.34, "RPBE": -0.4, "range": "0.10 eV, 26% of their mean size (0.10 eV without RPBE)", "signs": "agree"}, "rates": {"about": "By transition-state theory, at kT/h over the highest in free energy of the top and the two sides, with no tunnelling, diffusion or count of equivalent paths. Where two fragments meet, a constant is per site, and is to be multiplied by both coverages. The adsorbate's atoms vibrate harmonically on a rigid slab, with imaginary modes and those under 50 cm⁻¹ raised to that, which understates the entropy of what is loosely bound.", "°C": [200, 300, 400], "forward": {"rev-vdW-DF2_zero_point_change_to_the_top_eV": -0.04, "rev-vdW-DF2_prefactor_over_the_top_at_300_°C_per_s": "9.2e+12", "log10_rate_constant_per_s": {"rev-vdW-DF2": [6.5, 7.7, 8.5], "r²SCAN+rVV10": [6.7, 7.9, 8.7], "optB88-vdW": [6.9, 8.0, 8.8], "RPBE": [6.8, 7.9, 8.7], "range": [0.4, 0.3, 0.3], "range_without_RPBE": [0.4, 0.3, 0.3]}}, "backward": {"rev-vdW-DF2_zero_point_change_to_the_top_eV": -0.02, "rev-vdW-DF2_prefactor_over_the_top_at_300_°C_per_s": "1.0e+13", "log10_rate_constant_per_s": {"rev-vdW-DF2": [2.3, 4.2, 5.6], "r²SCAN+rVV10": [1.9, 3.9, 5.3], "optB88-vdW": [3.1, 4.9, 6.1], "RPBE": [2.4, 4.3, 5.6], "range": [1.2, 1.0, 0.8], "range_without_RPBE": [1.2, 1.0, 0.8]}}}, "in_rev-vdW-DF2": {"apart": {"RhO(cod)*": "Rh to 5 Rh; O to 2 Rh", "RhO*": "Rh to 5 Rh; O to 2 Rh", "cod*": "C to 1 Rh (×4)"}, "along_the_path": {"before": {"eV_against_the_top_on_the_structures_mesh": -0.07, "parting_Rh1–C4_Å": 2.19, "bonded": "Rh to 5 Rh; C to 1 Rh (×2); O to 2 Rh"}, "top": {"eV_against_the_top_on_the_structures_mesh": 0.0, "parting_Rh1–C4_Å": 2.65, "bonded": "Rh to 5 Rh; C to 1 Rh (×2); O to 2 Rh"}, "after": {"eV_against_the_top_on_the_structures_mesh": -0.21, "parting_Rh1–C4_Å": 3.35, "bonded": "Rh to 5 Rh; C to 1 Rh; C to 2 Rh; H to 1 Rh; O to 2 Rh"}}, "at_the_top": {"bonds_to_the_slab_Å": {"Rh1–Rh(s)": [2.57, 2.6, 2.66, 2.7, 2.72], "C12–Rh(s)": [2.18], "C14–Rh(s)": [2.2], "O22–Rh(s)": [1.94, 2.04]}, "own_bonds_Å": {"C2–C4": 1.36, "C4–C6": 1.51, "C6–C9": 1.54, "C9–C12": 1.52, "C12–C14": 1.41, "C14–C16": 1.52, "C2–C19": 1.49, "C16–C19": 1.54, "Rh1–O22": 2.03}, "bader_charge_e": -0.44, "bader_charges_e": {"Rh1": 0.28, "C2": -0.07, "C4": -0.05, "C6": 0.05, "C9": 0.04, "C12": -0.09, "C14": -0.1, "C16": 0.06, "C19": 0.01, "O22": -0.78}, "work_function_eV": {"clean": 5.14, "with_it": 4.52}, "d_band_centre_of_the_bonded_atoms_when_clean_eV": -1.74, "largest_move_of_a_slab_atom_Å": 0.13, "wavenumbers_cm-1": "54i 45 68 92 110 128 131 161 184 203 232 274 287 301 312 350 384 436 509 533 596 661 682 702 758 763 823 840 872 933 945 965 981 1017 1033 1119 1141 1164 1210 1232 1250 1271 1293 1306 1330 1339 1354 1356 1386 1398 1411 1433 1457 1596 2627 2771 2897 2904 2911 2916 2935 2954 2980 2989 2992 3021", "structure_Å": "Rh1 0.00 0.00 0.82; C2 0.38 2.08 2.43; H3 1.41 1.74 2.22; C4 -0.42 1.24 3.13; H5 0.04 0.29 3.45; C6 -1.75 1.54 3.79; H7 -1.58 2.38 4.49; H8 -1.99 0.67 4.42; C9 -3.04 1.83 3.00; H10 -3.28 0.97 2.36; H11 -3.84 1.82 3.77; C12 -3.27 3.13 2.25; H13 -4.33 3.38 2.21; C14 -2.40 4.24 2.09; H15 -2.93 5.22 2.09; C16 -0.97 4.39 2.56; H17 -0.96 4.36 3.67; H18 -0.67 5.42 2.29; C19 0.15 3.50 2.01; H20 1.10 4.03 2.20; H21 0.06 3.51 0.89; O22 -1.81 -0.60 1.51; Rh(s) -0.12 1.24 -1.42; Rh(s) 0.43 -1.43 -1.38; Rh(s) 2.26 0.33 -0.62; Rh(s) -2.38 0.72 0.06; Rh(s) -1.77 -1.94 0.10; Rh(s) -2.84 3.36 0.12"}}, "notes": ["Whatever has over nine atoms other than H is in a wider cell than the rest. Each energy is taken against its own cell's clean slab."], "run_times": ["a search for a fragment's poses with the learned potential PET-MAD (142 atoms): 1,507 s on 16 vCPUs (AMD EPYC).", "a search for a step's saddles with the learned potential PET-MAD (142 atoms): 3,725 s on 16 vCPUs (AMD EPYC).", "rev-vdW-DF2 search for a saddle and its ends in our DFT code, with the learned potential PET-MAD choosing the steps (142 atoms): 1,895 s on 16 vCPUs (AMD EPYC).", "rev-vdW-DF2 relaxation of a slab in our DFT code (120 atoms): 124 s on 16 vCPUs (AMD EPYC).", "rev-vdW-DF2 single point on a slab in our DFT code, with a search for lower electronic states, 3 runs (120 to 142 atoms): 351 to 1,568 s each on 16 vCPUs (Intel Xeon).", "r²SCAN+rVV10 single point on a slab in our DFT code, with a search for lower electronic states, 2 runs (120 to 142 atoms): 289 to 295 s each on 16 vCPUs (AMD EPYC).", "optB88-vdW single point on a slab in our DFT code, with a search for lower electronic states, 2 runs (120 to 142 atoms): 85 to 136 s each on 16 vCPUs (AMD EPYC, Intel Xeon).", "RPBE single point on a slab in our DFT code, with a search for lower electronic states, 2 runs (120 to 142 atoms): 87 to 174 s each on 16 vCPUs (AMD EPYC, Intel Xeon).", "searches for saddles and their ends with a learned potential, and not DFT (142 atoms): 42 s on one shared H100.", "rev-vdW-DF2 force constants of an adsorbate by finite differences in our DFT code, 4 runs (142 atoms): 2,046 to 3,440 s each on 16 vCPUs (AMD EPYC, Intel Xeon)."]}